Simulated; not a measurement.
{"series": "On GaF₃(01-12) with one added GaF₃ unit, one Ga atom takes one hfac after another", "what_changes": "their number", "about": "These values are gathered from the members' own records, and the series may have further members that aren't given here. A pair of members is compared in the methods that have both. The methods disagree on it if two put it in opposite orders, each by more than any stated margin, and it's otherwise too close to tell if one is within that margin. Signs are counted likewise. A percentage is null where the mean size is within the margin. Agreement between methods doesn't show that they're right.", "quantities": [{"quantity": "the energy to take up the last ligand from its acid, in eV", "methods_and_checks": ["A model of a step in thermal atomic layer etching. Materials and reagents are varied systematically, so this pair needn't be a known or workable etch. Each value is the energy of its equation's right side less the left, so a large positive one is a very unfavourable step. What isn't in square brackets is a gas. Each gas is the one written molecule, though some would condense or form dimers, as those of Al and Ga do strongly. Plane-wave PAW DFT, with no zero-point terms. Learned potentials proposed the structures, r²SCAN+rVV10 converged them, and any other method is a single point on those. RPBE has no dispersion term, so can put a state that dispersion binds, as it does a large adsorbed molecule, far too high. This sort missed our check against the temperatures at which chlorosilanes and TiCl₄ begin to etch fluoride powders, which tests only an order. Over 17 cases, the energy of an atom's whole removal from one flat face in r²SCAN+rVV10 put 28 of 38 like pairs (74%) in the measured order, where the mark was 75% and chance gives 50%. Those cases rest on seven slabs, and no other ligand or sort of surface was tested. With two or more ligands on the atom, one search alone can miss a far lower form. "], "members": [{"member": "1", "note": "[surface] + Hhfac → [Ga with 1 hfac] + HF. hfac is hexafluoroacetylacetonate.", "r²SCAN+rVV10": -0.55, "HSE06-D3(BJ)": -0.49, "rev-vdW-DF2": -0.48, "RPBE": 0.12, "ωB97M-V": -0.58}, {"member": "2", "note": "[Ga with 1 hfac] + Hhfac → [Ga with 2 hfac] + HF. With 2 hfac, the Ga atom has moved 2.2 Å from its site. hfac is hexafluoroacetylacetonate.", "r²SCAN+rVV10": -0.76, "HSE06-D3(BJ)": -0.62, "rev-vdW-DF2": -0.54, "RPBE": 0.09, "ωB97M-V": -0.74}, {"member": "3", "note": "[Ga with 2 hfac] + Hhfac → [Ga with 3 hfac] + HF. With 2 hfac, the Ga atom has moved 2.2 Å from its site. With 3 hfac, the Ga atom has moved 3.3 Å from its site, and is already partly removed. hfac is hexafluoroacetylacetonate. By a learned potential, the surface with 3 hfac on its Ga atom and 3 F fewer is metastable by about 0.4 eV.", "r²SCAN+rVV10": 0.05, "HSE06-D3(BJ)": 0.52, "rev-vdW-DF2": 0.42, "RPBE": 2.11, "ωB97M-V": 0.05}], "agreement": {"margin": 0.03, "all methods but RPBE": {"on_each_member's_sign": {"agree": 3, "disagree": 0}, "on_each_pair's_order": {"agree": 3, "disagree": 0}}, "all methods": {"on_each_member's_sign": {"agree": 1, "disagree": 2}, "on_each_pair's_order": {"agree": 2, "disagree": 0, "too_close_to_tell": 1}}, "HSE06-D3(BJ) against r²SCAN+rVV10": {"on_each_member's_sign": {"agree": 3, "disagree": 0}, "on_each_pair's_order": {"agree": 3, "disagree": 0}, "mean_difference": 0.223, "mean_absolute_difference_as_percent_of_the_mean_size": 49.3, "mean_absolute_difference_in_changes_between_members_as_percent_of_their_mean_size": 50.6}, "rev-vdW-DF2 against r²SCAN+rVV10": {"on_each_member's_sign": {"agree": 3, "disagree": 0}, "on_each_pair's_order": {"agree": 3, "disagree": 0}, "mean_difference": 0.22, "mean_absolute_difference_as_percent_of_the_mean_size": 48.5, "mean_absolute_difference_in_changes_between_members_as_percent_of_their_mean_size": 37.0}, "ωB97M-V against r²SCAN+rVV10": {"on_each_member's_sign": {"agree": 3, "disagree": 0}, "on_each_pair's_order": {"agree": 3, "disagree": 0}, "mean_difference": -0.00333, "mean_absolute_difference_as_percent_of_the_mean_size": 3.7, "mean_absolute_difference_in_changes_between_members_as_percent_of_their_mean_size": 6.2}, "RPBE against r²SCAN+rVV10": {"on_each_member's_sign": {"agree": 1, "disagree": 2}, "on_each_pair's_order": {"agree": 2, "disagree": 0, "too_close_to_tell": 1}, "mean_difference": 1.19, "mean_absolute_difference_as_percent_of_the_mean_size": 263.2, "mean_absolute_difference_in_changes_between_members_as_percent_of_their_mean_size": 171.6}}}, {"quantity": "the energy for the atom to leave with its ligands, in eV", "methods_and_checks": ["A model of a step in thermal atomic layer etching. Materials and reagents are varied systematically, so this pair needn't be a known or workable etch. Each value is the energy of its equation's right side less the left, so a large positive one is a very unfavourable step. What isn't in square brackets is a gas. Each gas is the one written molecule, though some would condense or form dimers, as those of Al and Ga do strongly. Plane-wave PAW DFT, with no zero-point terms. Learned potentials proposed the structures, r²SCAN+rVV10 converged them, and any other method is a single point on those. RPBE has no dispersion term, so can put a state that dispersion binds, as it does a large adsorbed molecule, far too high. This sort missed our check against the temperatures at which chlorosilanes and TiCl₄ begin to etch fluoride powders, which tests only an order. Over 17 cases, the energy of an atom's whole removal from one flat face in r²SCAN+rVV10 put 28 of 38 like pairs (74%) in the measured order, where the mark was 75% and chance gives 50%. Those cases rest on seven slabs, and no other ligand or sort of surface was tested. With two or more ligands on the atom, one search alone can miss a far lower form. "], "members": [{"member": "1", "note": "[Ga with 1 hfac] → [vacancy] + GaF₂(hfac).", "r²SCAN+rVV10": 2.69, "HSE06-D3(BJ)": 2.16, "rev-vdW-DF2": 1.95, "RPBE": 0.32, "ωB97M-V": 2.55}, {"member": "2", "note": "[Ga with 2 hfac] → [vacancy] + GaF(hfac)₂. With 2 hfac, the Ga atom has moved 2.2 Å from its site.", "r²SCAN+rVV10": 3.23, "HSE06-D3(BJ)": 2.61, "rev-vdW-DF2": 2.38, "RPBE": 0.35, "ωB97M-V": 3.06}, {"member": "3", "note": "[Ga with 3 hfac] → [vacancy] + Ga(hfac)₃. With 3 hfac, the Ga atom has moved 3.3 Å from its site, and is already partly removed. By a learned potential, the surface with 3 hfac on its Ga atom and 3 F fewer is metastable by about 0.4 eV.", "r²SCAN+rVV10": 2.65, "HSE06-D3(BJ)": 1.65, "rev-vdW-DF2": 1.56, "RPBE": -1.75, "ωB97M-V": 2.47}], "agreement": {"margin": 0.03, "all methods but RPBE": {"on_each_member's_sign": {"agree": 3, "disagree": 0}, "on_each_pair's_order": {"agree": 3, "disagree": 0}}, "all methods": {"on_each_member's_sign": {"agree": 2, "disagree": 1}, "on_each_pair's_order": {"agree": 2, "disagree": 0, "too_close_to_tell": 1}}, "HSE06-D3(BJ) against r²SCAN+rVV10": {"on_each_member's_sign": {"agree": 3, "disagree": 0}, "on_each_pair's_order": {"agree": 3, "disagree": 0}, "mean_difference": -0.717, "mean_absolute_difference_as_percent_of_the_mean_size": 25.1, "mean_absolute_difference_in_changes_between_members_as_percent_of_their_mean_size": 81.0}, "rev-vdW-DF2 against r²SCAN+rVV10": {"on_each_member's_sign": {"agree": 3, "disagree": 0}, "on_each_pair's_order": {"agree": 3, "disagree": 0}, "mean_difference": -0.893, "mean_absolute_difference_as_percent_of_the_mean_size": 31.3, "mean_absolute_difference_in_changes_between_members_as_percent_of_their_mean_size": 60.3}, "ωB97M-V against r²SCAN+rVV10": {"on_each_member's_sign": {"agree": 3, "disagree": 0}, "on_each_pair's_order": {"agree": 3, "disagree": 0}, "mean_difference": -0.163, "mean_absolute_difference_as_percent_of_the_mean_size": 5.7, "mean_absolute_difference_in_changes_between_members_as_percent_of_their_mean_size": 6.9}, "RPBE against r²SCAN+rVV10": {"on_each_member's_sign": {"agree": 2, "disagree": 1}, "on_each_pair's_order": {"agree": 2, "disagree": 0, "too_close_to_tell": 1}, "mean_difference": -3.22, "mean_absolute_difference_as_percent_of_the_mean_size": 112.6, "mean_absolute_difference_in_changes_between_members_as_percent_of_their_mean_size": 350.0}}}, {"quantity": "the energy of the whole removal from this site, in eV", "methods_and_checks": ["A model of a step in thermal atomic layer etching. Materials and reagents are varied systematically, so this pair needn't be a known or workable etch. Each value is the energy of its equation's right side less the left, so a large positive one is a very unfavourable step. What isn't in square brackets is a gas. Each gas is the one written molecule, though some would condense or form dimers, as those of Al and Ga do strongly. Plane-wave PAW DFT, with no zero-point terms. Learned potentials proposed the structures, r²SCAN+rVV10 converged them, and any other method is a single point on those. RPBE has no dispersion term, so can put a state that dispersion binds, as it does a large adsorbed molecule, far too high. This sort missed our check against the temperatures at which chlorosilanes and TiCl₄ begin to etch fluoride powders, which tests only an order. Over 17 cases, the energy of an atom's whole removal from one flat face in r²SCAN+rVV10 put 28 of 38 like pairs (74%) in the measured order, where the mark was 75% and chance gives 50%. Those cases rest on seven slabs, and no other ligand or sort of surface was tested. With two or more ligands on the atom, one search alone can miss a far lower form. "], "members": [{"member": "1", "note": "[surface] + Hhfac → [vacancy] + GaF₂(hfac) + HF.", "r²SCAN+rVV10": 2.14, "HSE06-D3(BJ)": 1.67, "rev-vdW-DF2": 1.47, "RPBE": 0.44, "ωB97M-V": 1.96}, {"member": "2", "note": "[surface] + 2 Hhfac → [vacancy] + GaF(hfac)₂ + 2 HF.", "r²SCAN+rVV10": 1.92, "HSE06-D3(BJ)": 1.49, "rev-vdW-DF2": 1.37, "RPBE": 0.56, "ωB97M-V": 1.73}, {"member": "3", "note": "[surface] + 3 Hhfac → [vacancy] + Ga(hfac)₃ + 3 HF.", "r²SCAN+rVV10": 1.4, "HSE06-D3(BJ)": 1.06, "rev-vdW-DF2": 0.96, "RPBE": 0.57, "ωB97M-V": 1.2}], "agreement": {"margin": 0.03, "all methods but RPBE": {"on_each_member's_sign": {"agree": 3, "disagree": 0}, "on_each_pair's_order": {"agree": 3, "disagree": 0}}, "all methods": {"on_each_member's_sign": {"agree": 3, "disagree": 0}, "on_each_pair's_order": {"agree": 0, "disagree": 2, "too_close_to_tell": 1}}, "HSE06-D3(BJ) against r²SCAN+rVV10": {"on_each_member's_sign": {"agree": 3, "disagree": 0}, "on_each_pair's_order": {"agree": 3, "disagree": 0}, "mean_difference": -0.413, "mean_absolute_difference_as_percent_of_the_mean_size": 22.7, "mean_absolute_difference_in_changes_between_members_as_percent_of_their_mean_size": 17.6}, "rev-vdW-DF2 against r²SCAN+rVV10": {"on_each_member's_sign": {"agree": 3, "disagree": 0}, "on_each_pair's_order": {"agree": 3, "disagree": 0}, "mean_difference": -0.553, "mean_absolute_difference_as_percent_of_the_mean_size": 30.4, "mean_absolute_difference_in_changes_between_members_as_percent_of_their_mean_size": 31.1}, "ωB97M-V against r²SCAN+rVV10": {"on_each_member's_sign": {"agree": 3, "disagree": 0}, "on_each_pair's_order": {"agree": 3, "disagree": 0}, "mean_difference": -0.19, "mean_absolute_difference_as_percent_of_the_mean_size": 10.4, "mean_absolute_difference_in_changes_between_members_as_percent_of_their_mean_size": 2.7}, "RPBE against r²SCAN+rVV10": {"on_each_member's_sign": {"agree": 3, "disagree": 0}, "on_each_pair's_order": {"agree": 0, "disagree": 2, "too_close_to_tell": 1}, "mean_difference": -1.3, "mean_absolute_difference_as_percent_of_the_mean_size": 71.2, "mean_absolute_difference_in_changes_between_members_as_percent_of_their_mean_size": 117.6}}}, {"quantity": "the energy of the whole removal from the bulk crystal, in eV", "methods_and_checks": ["A model of a step in thermal atomic layer etching. Materials and reagents are varied systematically, so this pair needn't be a known or workable etch. Each value is the energy of its equation's right side less the left, so a large positive one is a very unfavourable step. What isn't in square brackets is a gas. Each gas is the one written molecule, though some would condense or form dimers, as those of Al and Ga do strongly. Plane-wave PAW DFT, with no zero-point terms. Learned potentials proposed the structures, r²SCAN+rVV10 converged them, and any other method is a single point on those. RPBE has no dispersion term, so can put a state that dispersion binds, as it does a large adsorbed molecule, far too high. This sort missed our check against the temperatures at which chlorosilanes and TiCl₄ begin to etch fluoride powders, which tests only an order. Over 17 cases, the energy of an atom's whole removal from one flat face in r²SCAN+rVV10 put 28 of 38 like pairs (74%) in the measured order, where the mark was 75% and chance gives 50%. Those cases rest on seven slabs, and no other ligand or sort of surface was tested. With two or more ligands on the atom, one search alone can miss a far lower form. "], "members": [{"member": "1", "note": "[Ga's share of the crystal] + Hhfac → GaF₂(hfac) + HF.", "r²SCAN+rVV10": 2.07, "HSE06-D3(BJ)": 1.71, "rev-vdW-DF2": 1.53, "RPBE": 0.64, "ωB97M-V": 1.92}, {"member": "2", "note": "[Ga's share of the crystal] + 2 Hhfac → GaF(hfac)₂ + 2 HF.", "r²SCAN+rVV10": 1.85, "HSE06-D3(BJ)": 1.54, "rev-vdW-DF2": 1.43, "RPBE": 0.76, "ωB97M-V": 1.68}, {"member": "3", "note": "[Ga's share of the crystal] + 3 Hhfac → Ga(hfac)₃ + 3 HF.", "r²SCAN+rVV10": 1.33, "HSE06-D3(BJ)": 1.11, "rev-vdW-DF2": 1.02, "RPBE": 0.77, "ωB97M-V": 1.15}], "agreement": {"margin": 0.03, "all methods but RPBE": {"on_each_member's_sign": {"agree": 3, "disagree": 0}, "on_each_pair's_order": {"agree": 3, "disagree": 0}}, "all methods": {"on_each_member's_sign": {"agree": 3, "disagree": 0}, "on_each_pair's_order": {"agree": 0, "disagree": 2, "too_close_to_tell": 1}}, "HSE06-D3(BJ) against r²SCAN+rVV10": {"on_each_member's_sign": {"agree": 3, "disagree": 0}, "on_each_pair's_order": {"agree": 3, "disagree": 0}, "mean_difference": -0.297, "mean_absolute_difference_as_percent_of_the_mean_size": 17.0, "mean_absolute_difference_in_changes_between_members_as_percent_of_their_mean_size": 18.9}, "rev-vdW-DF2 against r²SCAN+rVV10": {"on_each_member's_sign": {"agree": 3, "disagree": 0}, "on_each_pair's_order": {"agree": 3, "disagree": 0}, "mean_difference": -0.423, "mean_absolute_difference_as_percent_of_the_mean_size": 24.2, "mean_absolute_difference_in_changes_between_members_as_percent_of_their_mean_size": 31.1}, "ωB97M-V against r²SCAN+rVV10": {"on_each_member's_sign": {"agree": 3, "disagree": 0}, "on_each_pair's_order": {"agree": 3, "disagree": 0}, "mean_difference": -0.167, "mean_absolute_difference_as_percent_of_the_mean_size": 9.5, "mean_absolute_difference_in_changes_between_members_as_percent_of_their_mean_size": 4.1}, "RPBE against r²SCAN+rVV10": {"on_each_member's_sign": {"agree": 3, "disagree": 0}, "on_each_pair's_order": {"agree": 0, "disagree": 2, "too_close_to_tell": 1}, "mean_difference": -1.03, "mean_absolute_difference_as_percent_of_the_mean_size": 58.7, "mean_absolute_difference_in_changes_between_members_as_percent_of_their_mean_size": 117.6}}}]}